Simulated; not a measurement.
{"material": "amorphous SiO₂/largely crystalline HfO₂ with an oxide layer of 75% Ti and 25% C", "family": "dipole layers between amorphous silica and largely crystalline hafnia", "design": {"dopant": "Ti", "codopant": "C", "share": 25}, "added_cations_1e14_per_cm2": {"C": 1.81, "Ti": 5.44}, "method": "Learned potentials made this structure. NEP89 quenched the two films, and PET-MAD relaxed them, and then, with every mass set to 25 u, melted the middle of the stack at 5000 K, held it at 3200 K for 4.5 ps, cooled it to 1400 K in 9 ps and then to 100 K, and relaxed it. r²SCAN at 500 eV (PAW, Γ point, dipole correction) then relaxed it for up to 12 steps, towards 0.12 eV/Å. Atoms tagged 0 stayed where the potentials put them, and those tagged 2 moved as one body. The undoped stacks' and crystalline oxides' values were calculated beforehand in the DFT code, with the same PAW files. A threshold shift is the vacuum step of a blank, which is the same stack with a layer of HfO₂, less this stack's. In trials with C alone, no chain of bonds joined the silica to the hafnia in 12 of 16 cells. The shift of such a cell is that of two separate faces with the oxide between them, and not of a bonded gate stack. About half of the carbon was free CO₂.", "check_against_measurements": "This method missed its check: for six elements, differences between mean shifts were 0.32 V off, where 0.25 was allowed and predicting no change gives 0.44. That supports a large change's direction, and not its size. The other quantities are unchecked. No measured shift was compared for C. Measured with Ti alone, in other stacks: about +0.25 V for 1 nm of its oxide (Maeng et al., Applied Physics Letters 96, 082905, 2010).", "limits": "There is no silicon channel, gate metal or fixed charge, and the layer was put at the interface by hand. The potentials have no explicit long-range electrostatics. PET-MAD's energies favour large dipoles more than r²SCAN's do, so it probably exaggerates differences between layers. The slab's free faces can set its gap. The melt's height is fixed by an assumed volume for each oxide, which the added thickness mostly repeats.", "note": "This is one small glass. Its step scatters from glass to glass by 0.6 to 1.2 V, depending on the layer, so only the mean of many is a prediction. A state's shares are as the DFT code divides it among the atoms, and another division would give other shares.", "zero_of_the_shifts": "The blank only adds HfO₂ to HfO₂, which should shift nothing, yet its vacuum step lies 0.26 ± 0.05 V from that of the stack with no layer, for an unknown cause. So the zero of these shifts is unsure by about that much, and those from the blank were mostly more negative than the measured ones. This layer's mean shift is negative from the blank and positive from the stack with no layer, so the calculation doesn't show which way it moves a threshold.", "threshold_shift_of_all_cells_V": {"mean": -0.143, "standard_error": 0.059, "cells": 124, "mean_from_the_stack_with_no_layer": 0.131}, "r2SCAN": {"vacuum_step_hafnia_less_silica_eV": -1.534, "slab_gap_eV": 3.438, "highest_filled_state_shares": {"O": 0.95, "Si": 0.0, "Hf": 0.05, "C": 0.0, "Ti": 0.0}, "lowest_empty_state_shares": {"O": 0.2, "Si": 0.01, "Hf": 0.02, "C": 0.0, "Ti": 0.77}, "threshold_shift_V": -0.324, "largest_force_left_eV_per_angstrom": 0.483, "dopants": {"C": {"effective_coordination_number": 2.3, "oxygen_bond_angstrom": 1.213, "share_of_its_oxygens_on_Si": 0.0, "share_of_its_oxygens_on_Hf": 0.4}, "Ti": {"effective_coordination_number": 4.21, "oxygen_bond_angstrom": 1.865, "share_of_its_oxygens_on_Si": 0.18, "share_of_its_oxygens_on_Hf": 0.77}}, "Si_O_Si_bridges": 46, "oxygens_on_one_Si": 4, "O_O_bonds": 0}, "structure_from_the_learned_potentials": {"cell_angstrom": [10.5, 10.5, 29.0], "elements": "O O Si O Si O O O O O Si Si O O O O O O O Si O O Si O O O O O Si O O O O Si O Si O Si O O Si O O O Si O O O Si O Si Si Si Si Si O O O O O O O O O Si Si Si Si O Si O Si Hf O O O Hf Hf O O O O O O Hf Hf O O O O O O O O O O O O O O O Hf Hf O O Hf Hf O O Hf Hf O O O Hf O O Hf Hf Hf O Hf O O O O O Hf O O Hf Hf O Hf O O O O Hf Hf O O Hf Hf C O O O O O Ti Ti Ti Ti O Ti Ti O C O O O O O O O O O", "tags": "000100110111100000111011001101010000010101100100101111111100111110000000112212212121222121111221222222112111122221221122112121122211211112121112111111111111111111111111", "positions_angstrom": [[3.497, 2.172, 6.103], [4.709, 10.22, 8.43], [0.591, 2.062, 8.465], [7.446, 2.561, 9.116], [2.102, 1.363, 6.113], [1.678, 7.81, 5.005], [10.264, 5.86, 10.075], [2.955, 3.406, 10.416], [9.574, 1.588, 8.121], [8.566, 0.462, 10.331], [6.929, 4.002, 9.56], [9.414, 5.112, 11.275], [5.615, 3.864, 10.471], [1.025, 2.388, 5.448], [9.637, 4.157, 6.196], [4.038, 8.484, 5.657], [7.383, 0.137, 8.072], [5.687, 0.768, 6.263], [4.814, 8.104, 10.54], [4.153, 4.375, 10.85], [10.097, 3.857, 12.094], [10.448, 8.305, 8.738], [4.533, 0.998, 9.43], [8.064, 4.612, 10.53], [1.365, 6.654, 7.386], [8.922, 6.267, 7.816], [8.297, 7.59, 10.076], [2.327, 7.835, 9.661], [2.509, 8.99, 5.763], [8.875, 9.09, 12.174], [2.26, 10.498, 5.238], [3.083, 0.907, 10.188], [4.19, 7.248, 8.034], [8.236, 1.189, 8.94], [9.948, 6.637, 5.47], [6.011, 10.142, 7.404], [7.526, 5.428, 5.776], [3.838, 7.255, 9.598], [5.747, 3.474, 6.178], [4.17, 7.175, 12.99], [4.978, 2.168, 6.717], [9.024, 6.354, 12.281], [9.478, 5.028, 15.387], [4.911, 2.234, 8.36], [9.001, 5.64, 6.325], [6.706, 7.58, 12.237], [5.216, 6.1, 6.138], [1.629, 1.094, 7.661], [0.084, 2.436, 12.819], [0.963, 3.523, 7.825], [5.182, 8.102, 12.126], [9.496, 7.006, 9.14], [5.618, 0.608, 12.301], [2.16, 2.081, 10.827], [8.225, 7.67, 11.712], [3.834, 5.754, 10.129], [4.103, 4.455, 12.455], [0.744, 2.033, 10.048], [6.573, 4.87, 8.231], [2.074, 9.091, 7.316], [5.012, 9.631, 12.596], [5.543, 0.971, 10.699], [9.725, 1.118, 12.53], [4.828, 1.621, 13.277], [8.582, 0.174, 11.912], [6.244, 4.941, 6.624], [4.938, 7.596, 6.666], [1.471, 7.997, 8.311], [6.199, 8.6, 6.938], [1.042, 6.544, 5.787], [1.518, 5.007, 5.503], [0.704, 3.779, 6.222], [9.887, 7.45, 20.096], [6.874, 6.517, 15.698], [6.384, 6.604, 22.18], [9.884, 4.081, 21.99], [6.402, 5.561, 19.697], [8.133, 5.489, 22.472], [8.129, 9.368, 23.926], [7.953, 0.369, 20.33], [6.383, 4.08, 21.988], [8.338, 5.644, 20.402], [2.883, 6.604, 22.181], [6.472, 5.308, 17.744], [4.633, 5.49, 22.472], [1.132, 0.241, 22.458], [8.136, 6.929, 23.992], [9.891, 2.32, 19.692], [9.882, 1.361, 22.172], [3.334, 9.922, 17.945], [9.797, 6.22, 18.386], [1.394, 4.777, 16.485], [6.528, 0.028, 18.161], [4.63, 9.369, 23.93], [4.633, 6.928, 23.995], [0.896, 5.838, 20.408], [6.38, 9.332, 21.976], [4.631, 4.115, 23.941], [9.883, 6.607, 22.17], [4.631, 1.673, 23.986], [9.883, 9.335, 21.974], [6.384, 8.079, 23.562], [8.481, 5.533, 16.974], [4.656, 10.323, 20.171], [2.883, 9.33, 21.976], [9.986, 8.982, 17.412], [10.01, 4.341, 19.641], [4.39, 1.991, 16.563], [3.05, 0.048, 15.046], [1.132, 5.489, 22.471], [9.883, 8.077, 23.557], [1.134, 4.115, 23.943], [1.132, 1.673, 23.989], [2.589, 2.985, 15.007], [2.883, 8.078, 23.563], [2.882, 1.356, 22.17], [6.197, 2.477, 19.015], [4.799, 1.176, 18.469], [9.883, 2.823, 23.57], [6.382, 2.822, 23.568], [3.75, 4.97, 17.796], [2.662, 3.28, 17.097], [8.131, 4.115, 23.944], [10.07, 0.393, 18.091], [2.881, 4.08, 21.987], [0.738, 8.569, 19.314], [4.242, 7.506, 16.346], [4.631, 0.24, 22.456], [1.128, 6.928, 23.992], [6.382, 1.356, 22.174], [8.015, 1.696, 18.686], [2.801, 5.435, 19.558], [8.132, 1.673, 23.99], [2.731, 9.225, 19.764], [1.434, 0.351, 20.228], [6.957, 8.732, 15.204], [6.111, 7.438, 19.508], [1.131, 9.368, 23.928], [2.906, 8.968, 16.258], [8.132, 0.243, 22.457], [1.378, 3.858, 18.945], [8.382, 1.767, 16.68], [6.706, 9.35, 19.759], [2.882, 2.822, 23.566], [7.394, 7.75, 15.723], [1.839, 8.297, 14.143], [8.602, 3.903, 18.259], [4.585, 5.192, 20.397], [1.464, 9.465, 12.182], [8.561, 8.537, 19.124], [0.959, 1.602, 18.972], [0.67, 4.466, 14.962], [3.777, 1.661, 14.812], [3.532, 5.591, 13.682], [1.185, 8.294, 16.754], [5.008, 5.93, 16.592], [9.987, 1.291, 16.134], [1.729, 5.454, 13.79], [1.652, 8.893, 13.159], [2.984, 2.039, 18.783], [7.201, 0.603, 12.622], [4.489, 5.032, 15.157], [1.646, 2.107, 12.37], [0.003, 2.629, 14.446], [9.946, 10.098, 15.681], [3.083, 7.341, 19.355], [1.05, 1.984, 17.036], [8.53, 7.688, 16.483]]}, "structure_after_r2SCAN": {"cell_angstrom": [10.5, 10.5, 29.0], "elements": "O O Si O Si O O O O O Si Si O O O O O O O Si O O Si O O O O O Si O O O O Si O Si O Si O O Si O O O Si O O O Si O Si Si Si Si Si O O O O O O O O O Si Si Si Si O Si O Si Hf O O O Hf Hf O O O O O O Hf Hf O O O O O O O O O O O O O O O Hf Hf O O Hf Hf O O Hf Hf O O O Hf O O Hf Hf Hf O Hf O O O O O Hf O O Hf Hf O Hf O O O O Hf Hf O O Hf Hf C O O O O O Ti Ti Ti Ti O Ti Ti O C O O O O O O O O O", "tags": "000100110111100000111011001101010000010101100100101111111100111110000000112212212121222121111221222222112111122221221122112121122211211112121112111111111111111111111111", "positions_angstrom": [[3.497, 2.172, 6.103], [4.709, 10.22, 8.43], [0.591, 2.062, 8.465], [7.472, 2.579, 9.138], [2.102, 1.363, 6.113], [1.678, 7.81, 5.005], [10.268, 5.947, 10.038], [3.002, 3.558, 10.476], [9.574, 1.588, 8.121], [8.665, 0.509, 10.333], [6.94, 4.02, 9.565], [9.405, 5.23, 11.222], [5.642, 3.867, 10.503], [1.025, 2.388, 5.448], [9.637, 4.157, 6.196], [4.038, 8.484, 5.657], [7.383, 0.137, 8.072], [5.687, 0.768, 6.263], [4.801, 8.293, 10.526], [4.229, 4.489, 10.926], [10.145, 3.972, 11.93], [10.448, 8.305, 8.738], [4.582, 1.01, 9.424], [8.05, 4.716, 10.502], [1.365, 6.654, 7.386], [8.922, 6.267, 7.816], [8.299, 7.697, 10.056], [2.334, 7.84, 9.657], [2.509, 8.99, 5.763], [8.978, 9.211, 12.186], [2.26, 10.498, 5.238], [3.162, 1.02, 10.224], [4.19, 7.248, 8.034], [8.236, 1.189, 8.94], [9.948, 6.637, 5.47], [6.011, 10.142, 7.404], [7.526, 5.428, 5.776], [3.874, 7.349, 9.607], [5.747, 3.474, 6.178], [4.216, 7.367, 12.97], [4.978, 2.168, 6.717], [9.012, 6.464, 12.243], [9.794, 5.666, 15.447], [4.911, 2.234, 8.36], [9.001, 5.64, 6.325], [6.744, 7.817, 12.212], [5.216, 6.1, 6.138], [1.629, 1.094, 7.661], [0.169, 2.66, 12.759], [0.963, 3.523, 7.825], [5.21, 8.305, 12.103], [9.472, 7.055, 9.117], [5.72, 0.761, 12.252], [2.227, 2.204, 10.814], [8.27, 7.82, 11.691], [3.988, 5.877, 10.198], [4.222, 4.665, 12.53], [0.812, 2.088, 10.041], [6.573, 4.87, 8.231], [2.074, 9.091, 7.316], [5.034, 9.83, 12.62], [5.66, 0.975, 10.628], [9.794, 1.318, 12.568], [4.978, 1.925, 13.097], [8.7, 0.307, 11.93], [6.244, 4.941, 6.624], [4.938, 7.596, 6.666], [1.471, 7.997, 8.311], [6.199, 8.6, 6.938], [1.042, 6.544, 5.787], [1.518, 5.007, 5.503], [0.704, 3.779, 6.222], [10.231, 8.621, 19.934], [7.225, 7.49, 15.446], [6.773, 7.918, 22.014], [10.273, 5.395, 21.825], [6.812, 6.764, 19.532], [8.523, 6.803, 22.307], [8.519, 10.682, 23.76], [8.31, 1.644, 20.156], [6.773, 5.394, 21.823], [8.737, 6.969, 20.274], [3.272, 7.918, 22.016], [6.767, 6.496, 17.58], [5.022, 6.804, 22.306], [1.521, 1.555, 22.292], [8.526, 8.243, 23.827], [10.276, 3.499, 19.392], [10.272, 2.675, 22.006], [3.665, 10.982, 17.759], [10.141, 7.336, 18.204], [1.993, 5.972, 15.943], [6.883, 1.244, 17.993], [5.02, 10.683, 23.764], [5.023, 8.242, 23.83], [1.263, 7.069, 20.254], [6.77, 10.646, 21.811], [5.021, 5.429, 23.776], [10.273, 7.92, 22.005], [5.02, 2.987, 23.821], [10.273, 10.649, 21.809], [6.773, 9.393, 23.397], [8.799, 6.576, 16.838], [5.017, 11.536, 19.968], [3.272, 10.644, 21.81], [10.338, 10.035, 17.24], [10.411, 5.523, 19.52], [4.663, 2.905, 16.205], [3.092, 0.969, 14.966], [1.521, 6.803, 22.305], [10.273, 9.391, 23.392], [1.523, 5.429, 23.777], [1.522, 2.987, 23.823], [2.818, 3.92, 14.656], [3.272, 9.392, 23.398], [3.272, 2.67, 22.005], [6.313, 3.687, 18.781], [5.069, 2.234, 18.198], [10.272, 4.136, 23.405], [6.772, 4.136, 23.403], [4.109, 6.101, 17.682], [3.162, 4.488, 16.737], [8.521, 5.429, 23.779], [10.967, 1.414, 17.787], [3.271, 5.394, 21.822], [1.131, 9.724, 19.232], [4.589, 8.454, 16.106], [5.021, 1.554, 22.291], [1.518, 8.242, 23.827], [6.772, 2.67, 22.009], [8.172, 3.031, 18.628], [3.179, 6.61, 19.412], [8.522, 2.987, 23.825], [3.064, 10.407, 19.626], [1.859, 1.628, 20.05], [7.17, 9.759, 15.266], [6.558, 8.659, 19.345], [1.521, 10.682, 23.763], [3.218, 9.88, 16.156], [8.522, 1.557, 22.292], [1.741, 5.123, 18.774], [8.801, 2.882, 16.751], [7.08, 10.577, 19.588], [3.272, 4.136, 23.401], [7.683, 8.74, 15.614], [2.275, 8.974, 14.099], [8.7, 5.151, 18.401], [4.994, 6.5, 20.239], [1.578, 9.56, 11.974], [8.964, 9.791, 18.924], [1.368, 2.814, 18.692], [0.93, 5.087, 14.845], [3.946, 2.454, 14.544], [3.497, 5.829, 13.683], [1.503, 9.236, 16.637], [5.337, 6.883, 16.356], [10.339, 2.304, 16.077], [1.689, 5.879, 13.377], [1.926, 9.278, 13.03], [3.31, 3.222, 18.415], [7.292, 0.724, 12.592], [4.68, 5.639, 15.23], [1.726, 2.249, 12.363], [0.178, 3.159, 14.312], [10.08, 11.102, 15.59], [3.436, 8.521, 19.178], [1.288, 3.517, 16.713], [8.862, 8.656, 16.305]]}, "run_times": ["melt and quench of 2 cells with the learned potential PET-MAD, 64 runs (168 atoms): 2,254 to 6,858 s each on 4 vCPUs (AMD EPYC, Intel Xeon).", "r²SCAN relaxation, 124 runs (168 atoms): 97 to 1,110 s each on 16 vCPUs (AMD EPYC, Intel Xeon).", "HSE06 single point, 4 runs (168 atoms): 434 to 783 s each on 16 vCPUs (AMD EPYC, Intel Xeon)."]}